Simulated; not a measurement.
{"formula": "Co3Ti(PO4)4", "space_group": "Pm", "property": "Bader charges", "method": {"name": "r²SCAN+U (U = 2.3 eV on Co and 1.4 eV on Ti), with Bader's analysis of the density", "program": "our DFT code", "known_error": "In our tests on over 100 crystals, our DFT code's and VASP's mean charges of an element differed by 0.01 e in the median, and by about 0.3 e at most, in perchlorates, where our DFT code's match a calculation with all the electrons."}, "notes": ["Sites are numbered by element in the order of the structure's list, and are given only where an element's atoms differ by 0.05 e or more.", "A Bader charge is not an oxidation state: in a salt it's usually smaller, and in an alloy it also counts how the atoms share the space.", "Our own script averages the atoms' charges, and gives any maximum of the density on a bond between two like atoms of a non-metal or metalloid to those atoms.", "The remaining notes are on the crystal's structure and ground state.", "In our tests on oxides, the gap in r²SCAN with a U missed measured ones by 0.5 eV on average, and was about as often too wide as too narrow.", "r²SCAN+U can choose the wrong magnetic order, or give one to a crystal that really has none."], "caution": "The crystal's structure or ground state is in some doubt; see the notes after the results.", "values": {"mean_charges_e": {"Co": 1.73, "Ti": 2.45, "P": 3.87, "O": -1.45}, "charges_of_unlike_sites_e": {"Co1": 1.83, "Co2": 1.51, "Co3": 1.84, "O1": -1.51, "O2": -1.41, "O3": -1.5, "O4": -1.39, "O5": -1.42, "O6": -1.48, "O7": -1.45, "O8": -1.46, "O9": -1.45, "O10": -1.44, "O11": -1.42, "O12": -1.45}, "mean_basin_volumes_Å3": {"Co": 8.6, "Ti": 7.1, "P": 2.8, "O": 14.3}}, "structure": {"cell": {"a": 4.798, "b": 5.805, "c": 9.795, "beta": 91.22}, "sites": [["Co", "1a", 0, 0, 0], ["Co", "1a", 0.4038, 0, 0.4971], ["Co", "1b", 0.5221, 0.5, 0.0486], ["Ti", "1b", 0.9136, 0.5, 0.5501], ["P", "1a", 0.5546, 0, 0.1781], ["P", "1a", 0.8836, 0, 0.6831], ["P", "1b", 0.0693, 0.5, 0.8716], ["P", "1b", 0.3316, 0.5, 0.3665], ["O", "1a", 0.1921, 0, 0.6672], ["O", "1a", 0.2395, 0, 0.1509], ["O", "1a", 0.6189, 0, 0.3279], ["O", "1a", 0.8075, 0, 0.8348], ["O", "1b", 0.1216, 0.5, 0.7163], ["O", "1b", 0.2897, 0.5, 0.2143], ["O", "1b", 0.6406, 0.5, 0.4069], ["O", "1b", 0.7571, 0.5, 0.8896], ["O", "2c", 0.1791, 0.299, 0.4408], ["O", "2c", 0.2217, 0.2943, 0.9415], ["O", "2c", 0.6986, 0.207, 0.1031], ["O", "2c", 0.7378, 0.2098, 0.6097]], "relaxed_in": "r²SCAN+U (U = 2.3 eV on Co and 1.4 eV on Ti)", "starting_structure": "a calculated one from the Alexandria database"}, "ground_state": {"method": "r²SCAN+U", "program": "our DFT code", "energy_above_hull_meV_per_atom": 47, "magnetic_order": "antiferromagnetic", "kind_of_order_is_decided_in_this_method": false}, "notes_on_the_results": {"notes": ["The remaining notes are on the crystal's structure and ground state.", "Against the structure on which the magnetic orders were first compared, the lowest one's relaxation strains the crystal by up to 1.2% and shifts atoms by up to 0.08 Å."]}, "run_times": {"this_property": ["Our DFT code, r²SCAN+U single point with Bader charges (48 atoms, 84 k-points, spin-polarised): 2.7 min on 16 vCPUs (AMD EPYC)."]}}